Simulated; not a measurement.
{"formula": "ZnInGaO4", "space_group": "Cmcm", "property": "point defect", "of": {"defect": "Si on Ga's site"}, "method": {"name": "HSE06 supercell at one k-point, with the atoms held where r²SCAN left them after a search in PBEsol, and corrected for its size", "program": "VASP 6.6.1, with our DFT code for the band gap and the permittivities, and pydefect 0.10.1 for the correction", "known_error": "Twenty donors' levels were 0.13 eV from measured ones on average, but the eight deeper than 0.1 eV were 0.3 off and the worst 1.2."}, "notes": ["Charges from +1 to −1 were calculated, in a supercell of 84 atoms whose images lie 9.8 Å apart. There, at one mean-value k-point, away from Γ, VASP relaxed eight defect structures with PBEsol, and then, with r²SCAN, the best at each charge that the defect held. A relaxation stops, often at its first step in the second functional, once it is predicted to gain under 4 meV more in the first or 8 meV in the second, and that gain is counted. One that runs out of steps may have up to 50 meV left. The size correction (after Kumagai and Oba) uses a static permittivity of 9 to 23 by axis.", "Only the nearest neighbours are listed, so longer bonds may be left out.", "The remaining notes are on the crystal's structure and ground state.", "The gap of an oxide of Zn, Cd, In or tetravalent Sn in r²SCAN is often half the real one."], "caution": "Some of these results are doubtful; see the notes after them.", "values": {"host_band_gap_eV": 2.74, "stable_charges": [1, 0], "transition_levels": [{"charges": "+1/0", "above_valence_band_eV": 2.72, "below_conduction_band_eV": 0.02, "kind": "shallow donor"}]}, "structure": {"cell": {"a": 5.797, "b": 8.96, "c": 6.419}, "sites": [["Zn", "4c", 0, 0.3383, 0.25], ["In", "4a", 0, 0, 0], ["Ga", "4c", 0, 0.6536, 0.25], ["O", "8f", 0, 0.2367, 0.5119], ["O", "8g", 0.2389, 0.5086, 0.25]], "relaxed_in": "r²SCAN", "starting_structure": "a calculated one from the Alexandria database"}, "ground_state": {"method": "r²SCAN", "program": "our DFT code", "energy_above_hull_meV_per_atom": 62, "magnetic_order": "none"}, "notes_on_the_results": {"notes": ["VASP then ran HSE06 on two of the defect's structures and on the perfect cell, with the atoms held. Those are the states that were stable in r²SCAN or might become so, and the hybrid hasn't tested any other charge. The valence-band top is the perfect cell's highest level, moved by r²SCAN's step from its k-point to the true top, and the gap of 2.7 eV is HSE06's by our DFT code.", "As the Fermi level rises through the gap, the defect's charge goes from +1 to 0. (+1/0) is shallow: no deeper state of its electron was found, and a hydrogen-like model with a calculated band mass of 0.22 free-electron masses binds it by roughly 0.021 eV. No negative state was found to be stable in the gap.", "Counting from the valence-band top, the study from r²SCAN's energies, in the same gap, has (+1/0) shallow, about 0.021 eV from the conduction-band bottom by a hydrogen-like model.", "At a charge of +1, it has 4 O at 1.63 to 1.68 Å, where Ga had 4 O at 1.82 to 1.90 Å.", "In HSE06 some of the charge is in a band at a charge of 0, so that state is left out.", "At a charge of −1 the extra electrons spread widely from each of the search's usual starting structures that settled in PBEsol, whose conduction band lies too low. So four distorted starting structures were relaxed again at a k-point where that band lies 0.96 eV higher. None gave a settled structure with those electrons localised in the gap. A DX centre isn't ruled out.", "These further numbers aren't settled. A state at a charge of 0 isn't counted, since some of the charge is in a band. If it is counted, then by HSE06's own states, at +1 and 0, (+1/0) lies 0.65 eV inside the conduction band. The energy of so spread an electron depends on the cell. At its one k-point, the perfect crystal's lowest empty level lies 0.94 eV above the conduction-band bottom, and the electron gains up to 0.13 eV by exchange with itself.", "A shallow level's depth isn't the hybrid's own, since the model takes its mass and permittivity from the study in r²SCAN. HSE06 often makes so wide a gap too narrow, by a few tenths of an eV or, in the widest, by over 2 eV, so levels may lie further from one edge or both than is given, and one just inside the true gap may be missed.", "The remaining notes are on the crystal's structure and ground state.", "Another structure of this formula, one from the Materials Project in space group R3m, lies 40 meV per atom below the crystal."]}, "run_times": {"this_property": ["Our DFT code, r²SCAN single point (14 atoms, 60 k-points): 9 s on 4 vCPUs (AMD EPYC).", "Our DFT code, HSE06 single point (14 atoms, 64 k-points): 37 s on 16 vCPUs (AMD EPYC).", "Our DFT code, r²SCAN single point with band energies (14 atoms, 180 k-points, bands at 4 k-points): 11 s on 4 vCPUs (AMD EPYC).", "Our DFT code, r²SCAN DFPT Γ-point phonons, permittivity and Born charges with their ground state (14 atoms, 96 k-points, further k-points of its own for the field's response): 45 s on 16 vCPUs (AMD EPYC).", "pydefect, finite-size charge corrections, 8 runs: 2 to 4 s each on 4 vCPUs (AMD EPYC), summing to 24 s.", "Its runs, timed or not, include those on the perfect crystal, and the semilocal search for the defect's structures."]}}